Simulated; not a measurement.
{"formula": "SnGe2F6", "space_group": "C2/c", "property": "surface energy and band edges", "of": {"face": "(1 1 1)", "termination": "half a plane of F, with F at 0.41 Å beneath it as cut"}, "method": {"name": "r²SCAN+rVV10 on a slab", "program": "dft"}, "notes": ["The cut leaves half of one plane on each side, and a face that ends in a whole plane can have very different values.", "The cut breaks 4.6 Ge–F (1.88 to 1.96 Å) and 2.3 Sn–F (2.40 Å) bonds per nm², for the two new faces together.", "The slab is bare and stoichiometric. A learned potential (PET-OMat) chose its cut and starting positions, from which r²SCAN+rVV10 relaxed it, with its middle held.", "The values leave out spin–orbit coupling.", "The remaining notes are on the crystal's structure and ground state.", "The gap of a halide in r²SCAN+rVV10 is typically 25 to 35% too narrow, by our tests."], "caution": "Some of these results are doubtful; see the notes after them.", "structure": {"cell": {"a": 10.652, "b": 9.67, "c": 7.577, "beta": 132.75}, "sites": [["Sn", "4e", 0, 0.1089, 0.25], ["Ge", "8f", 0.1555, 0.3749, 0.0901], ["F", "8f", 0.1058, 0.0701, 0.7139], ["F", "8f", 0.2062, 0.4032, 0.3788], ["F", "8f", 0.2293, 0.1965, 0.183]], "relaxed_in": "r²SCAN+rVV10", "starting_structure": "a calculated one from the Alexandria database", "slab": {"atoms": 108, "thickness_A": 19.9, "surface_cell": {"a": 7.19, "b": 12.28, "gamma": 77.3}}}, "values": {"surface_energy_J_per_m2": null, "ionisation_energy_eV": null, "electron_affinity_eV": null}, "ground_state": {"method": "r²SCAN+rVV10", "program": "dft", "energy_above_hull_meV_per_atom": 81, "magnetic_order": "none"}, "notes_on_the_results": {"notes": ["More than 3.5 Å below the face, neighbouring atoms move 0.6 Å against each other as the slab relaxes, so it may no longer be a piece of this crystal. So its figures are unreliable, and none is given as a value.", "The remaining notes are on the crystal's structure and ground state.", "Started from a learned potential's guess instead, DFT relaxes the crystal into another form, with space group C2/c and 17.38 Å³ per atom, which is 10 meV per atom lower, and which the energy above the hull doesn't count."], "on_the_method": {"known_error": "None applies, since it gives no value."}}, "run_times": {"this_property": ["The learned potential PET-OMat, first guess at the structure, which DFT may not use (18 atoms): 17 s on 4 vCPUs (AMD EPYC).", "The learned potential PET-OMat, screening and relaxations of candidate slabs, 3 runs (at most 128 atoms): from 2.9 min (1 face) to 12 min (13 faces) on 16 vCPUs, summing to 19 min.", "r²SCAN+rVV10 relaxation in a fixed cell, 7 runs (cell with vacuum): from 26 s (36 atoms, 9 k-points, 9 steps) to 2.5 min (108 atoms, 6 k-points, 11 steps) on 16 vCPUs, summing to 9.8 min.", "r²SCAN+rVV10 single point, 10 runs: from 12 s (36 atoms, 9 k-points, cell with vacuum) to 14 min (108 atoms, 40 k-points, cell with vacuum) on 16 vCPUs, summing to 18 min.", "r²SCAN+rVV10 single point, 3 runs (18 atoms): from 10 s (36 k-points) to 14 s (48 k-points) on 4 vCPUs (AMD EPYC), summing to 37 s.", "r²SCAN+rVV10 single point with band energies, 3 runs (cell with vacuum): from 36 s (54 atoms, 9 k-points, bands at 20 k-points) to 1.9 min (108 atoms, 6 k-points, bands at 17 k-points) on 16 vCPUs (AMD EPYC), summing to 3.2 min.", "r²SCAN+rVV10 single point with band energies (18 atoms, 3×3×3 k-mesh, bands at 1 k-point): 7 s on 4 vCPUs (AMD EPYC).", "HSE06 single point with band energies (18 atoms, 3×3×3 k-mesh, bands at 4 k-points): 22 s on 16 vCPUs (AMD EPYC).", "Together these used 13 vCPU-hours.", "These runs were for 5 cuts of its faces together."]}}